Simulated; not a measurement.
{"formula": "Bi2NiTiO6", "space_group": "R3", "property": "surface energy and band edges", "of": {"face": "(1 0 -1 1)", "terminations": ["Ni, with O at 0.78 Å beneath it as cut", "O, with Bi at 0.09 Å beneath it as cut"]}, "method": {"name": "r²SCAN+U (U = 2.4 eV on Ni and 1.4 eV on Ti) on a slab", "program": "dft"}, "notes": ["The cut breaks 11.0 Bi–O (2.35 to 2.54 Å) and 11.0 Ni–O (2.04 to 2.14 Å) bonds per nm², for the two new faces together.", "The slab's two sides differ, so its energy and stress are their means, and any pair of numbers is in the order of the terminations.", "With a U, the d or f electrons at a face may have several states, and no other was sought.", "The slab is bare and stoichiometric. A learned potential (PET-OMat) chose its cut.", "The values leave out spin–orbit coupling.", "The remaining notes are on the crystal's structure and ground state.", "In our tests on oxides of divalent Mn or Ni, the gap in r²SCAN with a U was mostly too narrow, by up to 1.8 eV.", "With spin–orbit coupling a gap in r²SCAN+U is usually too narrow, so it needn't be nearer the real one than the gap without.", "r²SCAN+U can choose the wrong magnetic order, or give one to a crystal that really has none."], "caution": "Some of these results are doubtful; see the notes after them.", "values": {"mean_surface_energy_J_per_m2": null, "ionisation_energy_eV": null, "electron_affinity_eV": null}, "structure": {"cell": {"a": 5.577, "c": 13.894}, "sites": [["Bi", "3a", 0, 0, 0], ["Bi", "3a", 0, 0, 0.4938], ["Ni", "3a", 0, 0, 0.716], ["Ti", "3a", 0, 0, 0.2193], ["O", "9b", 0.1025, 0.3621, 0.7847], ["O", "9b", 0.1065, 0.768, 0.2828]], "relaxed_in": "r²SCAN+U (U = 2.4 eV on Ni and 1.4 eV on Ti)", "starting_structure": "a calculated one from the Alexandria database", "slab": {"atoms": 100, "thickness_A": 22.8, "surface_cell": {"a": 5.58, "b": 9.81, "gamma": 90.0}}}, "ground_state": {"method": "r²SCAN+U", "program": "dft", "energy_above_hull_meV_per_atom": 27, "magnetic_order": "antiferromagnetic"}, "notes_on_the_results": {"notes": ["As cut, the slab has an electric field inside, from a polar cut or from charge that passes between its sides, and it wasn't relaxed. Another termination of this face needn't have one. Such a field tilts a slab's levels, and makes its energy depend on its thickness. So its figures are unreliable, and none is given as a value."], "on_the_method": {"known_error": "None applies, since it gives no value."}}, "run_times": {"this_property": ["The learned potential PET-OMat, first guess at the structure, which DFT may not use (20 atoms): 9 s on 4 vCPUs (AMD EPYC).", "The learned potential PET-OMat, screening and relaxations of candidate slabs, 7 runs: from 9 s (at most 96 atoms) to 6.1 min (at most 200 atoms, 6 faces) on 16 vCPUs, summing to 16 min.", "r²SCAN+U single point, 22 runs (spin-polarised): from 17 s (20 atoms, 72 k-points) to 8.7 min (160 atoms, 8 k-points, cell with vacuum) on 16 vCPUs, summing to 76 min.", "r²SCAN+U single point, 2 runs (20 atoms, spin-polarised): 64 s (56 k-points) and 94 s (72 k-points) on 4 vCPUs (Intel Xeon).", "r²SCAN+U single point, 4 runs (spin-polarised, cell with vacuum): from 7.5 min (120 atoms, 40 k-points) to 20 min (100 atoms, 60 k-points) on 32 vCPUs (Intel Xeon), summing to 57 min.", "r²SCAN+U relaxation in a fixed cell, 6 runs (spin-polarised, cell with vacuum): from 77 s (80 atoms, 4 k-points, 7 steps) to 11 min (120 atoms, 6 k-points, 9 steps) on 16 vCPUs, summing to 27 min.", "r²SCAN+U single point with band energies, 3 runs (120 atoms, spin-polarised, cell with vacuum): from 5.0 min (9 k-points, bands at 14 k-points) to 21 min (8 k-points, bands at 22 k-points) on 16 vCPUs, summing to 36 min.", "r²SCAN+U single point with band energies (20 atoms, 32 k-points, bands at 1 k-point, spin-polarised): 24 s on 4 vCPUs (Intel Xeon).", "HSE06 single point with band energies (20 atoms, 32 k-points, bands at 1 k-point, spin-polarised): 90 s on 16 vCPUs (AMD EPYC).", "HSE06 single point, 3 runs (80 atoms, spin-polarised, cell with vacuum): from 7.8 min (4 k-points) to 15 min (3 k-points) on 16 vCPUs (Intel Xeon), summing to 31 min.", "Together these used 81 vCPU-hours.", "These runs were for 6 cuts of its faces together."]}}